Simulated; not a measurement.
{"material": "BaNb4O6", "space_group": "P4/mmm (123)", "method": "Plane-wave PAW DFT in our DFT code, on a perfect, fully ordered crystal, which may really be disordered, or stable only at another pressure or temperature. The main method, r²SCAN, relaxed it at 0 K within its space group, and searched its primitive cell for a lower electronic or magnetic state. Its Fermi surface is in r²SCAN, PBEsol, LAK (the meta-GGA of Lebeda, Aschebrock and Kümmel), HSE06 and r²SCAN with spin–orbit coupling, all from that structure and any moments, with no further search. Spin–orbit coupling is left out unless it's named. The interpolated bands were cut into sheets at a row of energies, for a thermal mean at 295 K, and Chambers's formula was summed over the electrons' semiclassical orbits on them, without magnetic breakdown. Except in any section on phonons, the scattering isn't calculated. Every state is assumed to have either the same mean free path λ or the same relaxation time, whose size then cancels from the weak-field Hall coefficient.", "definitions": "The Hall tensor R is that of E = (R B) × J, and is negative for electrons. Its mean is a third of its trace. The Hall density is 1/|eR|, from that mean, and counts the carriers only for a single round pocket. ρλ is the resistivity times an equal path, and its mean is that of the mean conductivity. The Hall mobility is the size of the mean R over the mean resistivity, so in an anisotropic metal it mixes directions. It's left out where the anisotropy is extreme, or puts it above the mobility for every choice of axes. The ballistic conductance is per area of the named plane. x lies along a, y in the plane of a and b, and z at right angles to both.", "tests": "Our tests, as shares of a Hall tensor's largest component (or of 0.5e-10 m³/C, if that is more), for assumed scattering: in the main method, finer meshes and sheets moved about 4,000 metals' tensors at 0 K by a median 0.3%, about one in 100 by over 10%, and the worst by 56%. Our own sum over the triangles stands in for the orbits where the usual sheets failed, where ρλ differs over tenfold between directions, or where the tensors at 0 and 295 K lie very far apart. In PBEsol, VASP with BoltzTraP2 repeated 131 cells of up to 8 atoms within a median 2.5% for equal paths and 5% for equal times, though a tenth were over about 20% off, and the worst 73%. The finer settings moved the mean transverse magnetoresistance at 100 T nm by a median 0.3% of itself and up to 20%, where it's over 0.001%. HSE06's k-mesh is twice as coarse as the others', and neither it nor the phonons' meshes were tested.", "lab_check": "Our Hall coefficients missed their lab check, which was fixed beforehand for equal paths. In 15 nonmagnetic compounds at room temperature, two of them silicides and none an aluminide, the main method's differed from the measured ones by a median 59%, with one sign wrong, and 5 of 14 elements' signs were wrong too. For equal times the compounds' differed by 57%, with no sign wrong. With the phonons' own scattering they differed by 39%, with no sign wrong, in the 14 that gave a value. Most of the measurements are of films or were read off figures, and three doubtful ones were left out. Other studies of three of our worst misses, which we looked for only afterwards, differ from those used by up to tenfold and lie nearer to ours, so these figures may overstate our errors up to twofold.", "doubts": ["Some of these results are doubtful; see the notes after them."], "with_the_phonons'_scattering": "Its phonons weren't calculated, so its stability is unchecked too.", "Hall_coefficient_at_295_K_for_assumed_scattering_1e-10_m3_C": {"r²SCAN": {"equal_mean_free_paths": {"field along a": -1.19, "field along c": -0.118, "mean": -0.835}, "equal_relaxation_times": {"field along a": -3.01, "field along c": -0.246, "mean": -2.09}}, "PBEsol": {"equal_mean_free_paths": {"field along a": 0.323, "field along c": -0.907, "mean": -0.087}, "equal_relaxation_times": {"field along a": -1.84, "field along c": -1.16, "mean": -1.61}}, "LAK": {"equal_mean_free_paths": {"field along a": -1.66, "field along c": -0.321, "mean": -1.21}, "equal_relaxation_times": {"field along a": -3.54, "field along c": 0.416, "mean": -2.22}}, "HSE06": {"equal_mean_free_paths": {"field along a": -2.56, "field along c": -0.894, "mean": -2.0}, "equal_relaxation_times": {"field along a": -5.53, "field along c": 2.27, "mean": -2.93}}, "r²SCAN with spin–orbit coupling": {"equal_mean_free_paths": {"field along a": -1.39, "field along c": 0.505, "mean": -0.758}, "equal_relaxation_times": {"field along a": -3.75, "field along c": 0.344, "mean": -2.38}}}, "its_mean_for_equal_paths": {"sign": "All 5 methods with a value have it negative, though they share that assumption.", "range_across_methods_1e-10_m3_C": 1.91, "as_percent_of_their_mean_size": 200.0}, "from_that_mean": {"r²SCAN": {"sign": "as of electrons", "Hall_density_1e22_per_cm3": 7.48, "Hall_density_per_atom": 0.981, "Hall_mobility_for_each_nm_of_path_cm2_V_s": 0.348}, "LAK": {"sign": "as of electrons", "Hall_density_1e22_per_cm3": 5.14, "Hall_density_per_atom": 0.675, "Hall_mobility_for_each_nm_of_path_cm2_V_s": 0.482}, "HSE06": {"sign": "as of electrons", "Hall_density_1e22_per_cm3": 3.12, "Hall_density_per_atom": 0.409, "Hall_mobility_for_each_nm_of_path_cm2_V_s": 0.714}, "r²SCAN with spin–orbit coupling": {"sign": "as of electrons", "Hall_density_1e22_per_cm3": 8.23, "Hall_density_per_atom": 1.08, "Hall_mobility_for_each_nm_of_path_cm2_V_s": 0.309}}, "by_band_in_r²SCAN_for_equal_paths": {"about": "The bands near the Fermi level, upwards in energy, but for those with next to no part. Two that a screw axis sticks together on a face of the zone count as one.", "bands": [{"percent_of_the_conductivity": 0.3, "part_of_the_mean_Hall_coefficient_1e-10_m3_C": 0.144}, {"percent_of_the_conductivity": 45.6, "part_of_the_mean_Hall_coefficient_1e-10_m3_C": 4.67}, {"percent_of_the_conductivity": 38.0, "part_of_the_mean_Hall_coefficient_1e-10_m3_C": -3.52}, {"percent_of_the_conductivity": 16.1, "part_of_the_mean_Hall_coefficient_1e-10_m3_C": -2.12}, {"percent_of_the_conductivity": 0.0, "part_of_the_mean_Hall_coefficient_1e-10_m3_C": -0.005}]}, "magnetoresistance": {"about": "The rise of the resistivity in a field, in % and to no finer than 0.001, for equal paths. It depends only on the field times the path. A mean is over fields and currents along x, y and z. These values have no lab check.", "transverse_mean": {"r²SCAN": {"100 T nm": 1.2, "1000 T nm": 28.0}, "PBEsol": {"100 T nm": 1.4, "1000 T nm": 35.0}, "LAK": {"100 T nm": 1.1, "1000 T nm": 27.0}, "HSE06": {"100 T nm": 0.74, "1000 T nm": 25.0}, "r²SCAN with spin–orbit coupling": {"100 T nm": 0.87, "1000 T nm": 26.0}}, "longitudinal_mean": {"r²SCAN": {"100 T nm": 0.68, "1000 T nm": 8.4}, "PBEsol": {"100 T nm": 0.76, "1000 T nm": 9.6}, "LAK": {"100 T nm": 0.61, "1000 T nm": 7.4}, "HSE06": {"100 T nm": 0.32, "1000 T nm": 4.2}, "r²SCAN with spin–orbit coupling": {"100 T nm": 0.44, "1000 T nm": 7.2}}, "in_r²SCAN_at_100_T_nm": {"field along x": {"current along x": 0.94, "current along y": 1.6, "current along z": 1.4}, "field along y": {"current along x": 1.6, "current along y": 0.94, "current along z": 1.4}, "field along z": {"current along x": 0.58, "current along y": 0.58, "current along z": 0.18}}}, "Fermi_surface": {"r²SCAN": {"rho_lambda_1e-16_ohm_m2": {"along a": 22.9, "along c": 26.6, "mean": 24.0}, "mean_speed_1e5_m_s": 5.29, "ballistic_conductance_1e15_S_m2": {"(001)": 0.252, "(100)": 0.329, "(110)": 0.284, "(101)": 0.331, "(111)": 0.304}}, "PBEsol": {"rho_lambda_1e-16_ohm_m2": {"along a": 19.8, "along c": 24.2, "mean": 21.1}, "mean_speed_1e5_m_s": 5.07, "ballistic_conductance_1e15_S_m2": {"(001)": 0.28, "(100)": 0.377, "(110)": 0.328, "(101)": 0.377, "(111)": 0.348}}, "LAK": {"rho_lambda_1e-16_ohm_m2": {"along a": 24.0, "along c": 28.0, "mean": 25.2}, "mean_speed_1e5_m_s": 5.22, "ballistic_conductance_1e15_S_m2": {"(001)": 0.24, "(100)": 0.314, "(110)": 0.272, "(101)": 0.315, "(111)": 0.289}}, "HSE06": {"rho_lambda_1e-16_ohm_m2": {"along a": 27.0, "along c": 30.5, "mean": 28.0}, "mean_speed_1e5_m_s": 6.03, "ballistic_conductance_1e15_S_m2": {"(001)": 0.224, "(100)": 0.283, "(110)": 0.243, "(101)": 0.282, "(111)": 0.259}}, "r²SCAN with spin–orbit coupling": {"rho_lambda_1e-16_ohm_m2": {"along a": 23.5, "along c": 26.9, "mean": 24.6}, "mean_speed_1e5_m_s": 5.22, "ballistic_conductance_1e15_S_m2": {"(001)": 0.25, "(100)": 0.319, "(110)": 0.276, "(101)": 0.323, "(111)": 0.296}}}, "at_0_K": {"Hall_coefficient_1e-10_m3_C": {"r²SCAN": {"equal_mean_free_paths": {"field along a": -1.37, "field along c": -0.152, "mean": -0.965}, "equal_relaxation_times": {"field along a": -3.05, "field along c": -0.249, "mean": -2.11}}}, "largest_change_of_a_component_with_finer_meshes_and_sheets_in_r²SCAN": {"equal_mean_free_paths": {"1e-10_m3_C": 0.007, "percent_of_the_largest_component": 0.5}, "equal_relaxation_times": {"1e-10_m3_C": 0.014, "percent_of_the_largest_component": 0.5}}}, "copper_calculated_likewise": {"Hall_coefficient_at_295_K_1e-10_m3_C": {"with_the_phonons'_scattering": {"r²SCAN": -0.399, "PBEsol": -0.389, "RPBE": -0.477}, "equal_mean_free_paths": {"r²SCAN": -0.357, "PBEsol": -0.358, "LAK": -0.35, "HSE06": -0.375}, "equal_relaxation_times": {"r²SCAN": -0.452, "PBEsol": -0.453, "LAK": -0.444, "HSE06": -0.472}}, "transverse_magnetoresistance_at_100_T_nm_percent": {"r²SCAN": 0.027, "PBEsol": 0.027, "LAK": 0.027, "HSE06": 0.028}}, "structure_in_r²SCAN": {"conventional_cell": {"lengths_A": [4.192, 4.192, 8.2153], "angles_deg": [90.0, 90.0, 90.0]}, "primitive_vectors_A": [[4.192, 0.0, 0.0], [0.0, 4.192, 0.0], [0.0, 0.0, 8.2153]], "fractional_sites": [["Ba", 0.0, 0.0, 0.0], ["Nb", 0.0, 0.5, 0.5], ["Nb", 0.5, 0.0, 0.5], ["Nb", 0.5, 0.5, 0.2536], ["Nb", 0.5, 0.5, 0.7464], ["O", 0.0, 0.0, 0.5], ["O", 0.5, 0.5, 0.0], ["O", 0.0, 0.5, 0.243], ["O", 0.5, 0.0, 0.243], ["O", 0.0, 0.5, 0.757], ["O", 0.5, 0.0, 0.757]]}, "notes_on_the_results": {"doubts": ["In HSE06 the program warned of a possible lower state, with a gap or unpaired spins, though true metals can get that warning too. None was searched for.", "In r²SCAN its bands' parts of the mean Hall coefficient for equal paths nearly cancel, so unequal scattering could change even its sign."]}, "run_times": ["r²SCAN relaxation of the crystal, with a search for lower electronic states, in our DFT code (11 atoms): 258 s on 32 vCPUs (Intel Xeon).", "r²SCAN Fermi sheets at 295 K, with their orbits in a magnetic field, in our DFT code (11 atoms): 215 s on 16 vCPUs (Intel Xeon).", "r²SCAN Fermi sheets at 0 K, with their orbits in a magnetic field, in our DFT code, 2 runs (11 atoms): 16 to 49 s each on 16 vCPUs (AMD EPYC, Intel Xeon).", "PBEsol Fermi sheets at 295 K, with their orbits in a magnetic field, in our DFT code (11 atoms): 189 s on 16 vCPUs (Intel Xeon).", "LAK Fermi sheets at 295 K, with their orbits in a magnetic field, in our DFT code (11 atoms): 86 s on 16 vCPUs (AMD EPYC).", "HSE06 Fermi sheets at 295 K, with their orbits in a magnetic field, in our DFT code (11 atoms): 192 s on 16 vCPUs (Intel Xeon).", "r²SCAN with spin–orbit coupling Fermi sheets at 295 K, with their orbits in a magnetic field, in our DFT code (11 atoms): 128 s on 16 vCPUs (Intel Xeon)."]}